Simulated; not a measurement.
{"material": "amorphous Al₀.₈Er₀.₂O₁.₀₉N₀.₂₇ on Si₃Ge", "family": "amorphous insulators on silicon, germanium and other cubic channels", "design": {"channel": "Si3Ge", "host": "Al", "guest": "Er", "share": 0.2, "nitrogen": 0.2}, "what": "one periodic stack of amorphous Al₀.₈Er₀.₂O₁.₀₉N₀.₂₇ and Si₃Ge(001), with two interfaces", "formula": "Al47Er12Ge24N19O76Si64", "method": "A stack is periodic, with two abrupt interfaces on Si₃Ge(001), and has no native oxide, interlayer, hydrogen or fixed charge. The insulator has just enough extra anions to take the electrons of the faces' cut bonds. The channel is an unstrained, ordered cell of eight atoms, and not a random alloy. The insulator was melted and quenched between the faces by the learned potential PET-MAD, with every mass set to 25 u, under restraints that keep the channel whole, its back bonds free of anions, the anions apart and the film unpolarised. Then r²SCAN relaxed it for up to about eight steps at one k-point, with the channel's inner planes held, and lined up the two sides by the potentials at their atoms. The insulator's edges are medians over 6 cells of the glass alone, which PET-MAD quenched and r²SCAN relaxed. They are from PBE0 with 1/ε∞ of exact exchange, in one snapshot of PET-MAD's zero-point and 300 K vibrations. The channel's edges are HSE06's at r²SCAN's lattice, with the valence edge raised as spin–orbit coupling raises r²SCAN's. The code is our DFT code, but for the channel's lattice and spin–orbit shift and the glass's ε∞, which are VASP's.", "check_against_measurements": {"summary": "This method failed its check, against internal photoemission from one group on 12 channels and photoemission from seven groups on silicon. Between channels, a change in the insulator's conduction edge over the channel's valence edge was 0.68 eV off (root mean square), where 0.5 was allowed and predicting no change gives 0.70. A change of insulator was 0.69 eV off for electrons, against 0.64, and 0.87 for holes, against 0.92. Without silica, both were about twice as far off as predicting no change. Against internal photoemission, the conduction edges of insulators other than silica lay 0.5 eV too low on silicon, on average, and 0.5 eV too high on germanium. Barriers for holes were 0.7 eV too high on average, and Al₂O₃'s and HfO₂'s on silicon 0.9 to 2.3 eV too high. Nine of the alloy channels weren't compared, SiGe among them. The channel's gap, which the barrier for electrons subtracts, is unchecked, as are the density, the permittivity and the bonds.", "properties": {}}, "known_limit": "Where our DFT code holds a lanthanide's 4f shell in the core, it uses pslibrary's PAW files with an added f projector. That projector was set by agreement with VASP, so a repeat in VASP isn't wholly independent.", "caveats": ["The potential feels no long-range field, and it sets where the ions near the interface end up, and so the interface's dipole. Melting eight pairs again in r²SCAN moved their mean barriers by up to 0.7 eV, and the standard errors leave that out.", "A stack has a gap if r²SCAN gives it over 0.3 eV at its one k-point. The others are averaged in, and the mean is unsound if they are the majority.", "The learned potential treated Er as Y. DFT has Er with its 4f shell in the core, so the edges leave out any 4f levels.", "By our own rule, a cell is partly crystallised if its cations' strongest Bragg peak is over half a perfect crystal's. Glassy ones have 0.15 to 0.4 of it, and some lie between.", "The hybrid's gaps of these glasses can miss those of real films by about 2 eV either way. Silica's is 9.9 eV against a measured 8.9 (Afanas'ev and Stesmans, 2000)."], "against_photoemission": "This very pair wasn't compared. In the check's Al₂O₃ on Si, the insulator's conduction edge over the channel's valence edge is 1.37 eV below the median of 4 series of measurements (whose values span 0.6 eV), and the barrier for holes is 1.87 eV above the median of 6 series of measurements (whose values span 1.0 eV). Nitrogen moves the valence edge, and this design may miss by another amount.", "this_stack": {"electron_barrier_ev": null, "hole_barrier_ev": null, "r2scan_gap_at_one_k_point_ev": 0.484}, "mean_of_all_stacks": {"electron_barrier_ev": null, "hole_barrier_ev": null, "percent_with_a_gap": 80.0}, "partly_crystallised": false, "strongest_bragg_peak_of_the_cations": 0.209, "mean_atom_of_the_channel_faces": {"bonds_to_insulator_anions": 1.938, "bonds_to_insulator_cations": 0.125, "bonds_along_the_face": 0.0, "share_with_under_four_bonds": 0.062}, "largest_force_left_ev_angstrom": 0.046, "quench_ps": 13.8, "structure_from_learned_potential": {"lattice_angstrom": [[10.99, 0.0, 0.0], [0.0, 10.99, 0.0], [0.0, 0.0, 32.407]], "sites_fractional": [["Si", 0.0255, 0.0326, 0.4289], ["Si", 0.2432, 0.23, 0.4281], ["Si", 0.0167, 0.5357, 0.4255], ["Si", 0.2408, 0.7251, 0.4173], ["Si", 0.5145, 0.0317, 0.4308], ["Si", 0.7232, 0.2371, 0.438], ["Si", 0.5244, 0.5362, 0.4194], ["Si", 0.7325, 0.7411, 0.4195], ["Ge", 0.12, 0.3741, 0.3882], ["Si", 0.382, 0.1324, 0.3835], ["Ge", 0.1219, 0.8801, 0.3848], ["Si", 0.382, 0.6285, 0.376], ["Ge", 0.6289, 0.3723, 0.3867], ["Si", 0.8725, 0.1369, 0.3896], ["Ge", 0.6166, 0.8867, 0.3844], ["Si", 0.8771, 0.632, 0.3801], ["Si", 0.997, 0.2511, 0.3423], ["Ge", 0.2545, 0.0028, 0.3407], ["Si", 0.0017, 0.7549, 0.339], ["Ge", 0.2474, 0.4947, 0.34], ["Si", 0.503, 0.2544, 0.3403], ["Ge", 0.7549, 0.007, 0.3422], ["Si", 0.5041, 0.7584, 0.3378], ["Ge", 0.7529, 0.4985, 0.34], ["Si", 0.1236, 0.1264, 0.2967], ["Si", 0.3764, 0.3736, 0.2967], ["Si", 0.1236, 0.6264, 0.2967], ["Si", 0.3764, 0.8736, 0.2967], ["Si", 0.6236, 0.1264, 0.2967], ["Si", 0.8764, 0.3736, 0.2967], ["Si", 0.6236, 0.6264, 0.2967], ["Si", 0.8764, 0.8736, 0.2967], ["Si", 0.9986, 0.0014, 0.2553], ["Si", 0.2514, 0.2486, 0.2553], ["Si", 0.9986, 0.5014, 0.2553], ["Si", 0.2514, 0.7486, 0.2553], ["Si", 0.4986, 0.0014, 0.2553], ["Si", 0.7514, 0.2486, 0.2553], ["Si", 0.4986, 0.5014, 0.2553], ["Si", 0.7514, 0.7486, 0.2553], ["Ge", 0.1236, 0.3736, 0.2129], ["Si", 0.3764, 0.1264, 0.2129], ["Ge", 0.1236, 0.8736, 0.2129], ["Si", 0.3764, 0.6264, 0.2129], ["Ge", 0.6236, 0.3736, 0.2129], ["Si", 0.8764, 0.1264, 0.2129], ["Ge", 0.6236, 0.8736, 0.2129], ["Si", 0.8764, 0.6264, 0.2129], ["Si", 0.9986, 0.2486, 0.1696], ["Ge", 0.2514, 0.0014, 0.1696], ["Si", 0.9986, 0.7486, 0.1696], ["Ge", 0.2514, 0.5014, 0.1696], ["Si", 0.4986, 0.2486, 0.1696], ["Ge", 0.7514, 0.0014, 0.1696], ["Si", 0.4986, 0.7486, 0.1696], ["Ge", 0.7514, 0.5014, 0.1696], ["Si", 0.1236, 0.1264, 0.1272], ["Si", 0.3764, 0.3736, 0.1272], ["Si", 0.1236, 0.6264, 0.1272], ["Si", 0.3764, 0.8736, 0.1272], ["Si", 0.6236, 0.1264, 0.1272], ["Si", 0.8764, 0.3736, 0.1272], ["Si", 0.6236, 0.6264, 0.1272], ["Si", 0.8764, 0.8736, 0.1272], ["Si", 0.9995, 0.0064, 0.085], ["Si", 0.243, 0.2551, 0.0833], ["Si", 0.0003, 0.5063, 0.0844], ["Si", 0.2551, 0.747, 0.0842], ["Si", 0.4953, 0.0047, 0.0841], ["Si", 0.7455, 0.2549, 0.087], ["Si", 0.494, 0.5063, 0.0868], ["Si", 0.7452, 0.7575, 0.0881], ["Ge", 0.1253, 0.3887, 0.0367], ["Si", 0.3754, 0.1359, 0.0416], ["Ge", 0.1256, 0.8714, 0.0428], ["Si", 0.3838, 0.628, 0.04], ["Ge", 0.6186, 0.3817, 0.0463], ["Si", 0.8799, 0.1481, 0.045], ["Ge", 0.6187, 0.8716, 0.0425], ["Si", 0.8745, 0.6441, 0.0477], ["Si", 0.9551, 0.311, 0.9987], ["Ge", 0.2429, 0.0103, 0.0001], ["Si", 0.9751, 0.7741, 0.0006], ["Ge", 0.2801, 0.494, 0.9896], ["Si", 0.4848, 0.2777, 0.0012], ["Ge", 0.7671, 0.0009, 0.0061], ["Si", 0.5335, 0.7224, 0.9967], ["Ge", 0.7463, 0.5194, 0.0073], ["O", 0.4767, 0.5105, 0.467], ["Al", 0.1755, 0.6672, 0.4902], ["Al", 0.8379, 0.447, 0.4994], ["Er", 0.7292, 0.4765, 0.7624], ["O", 0.9582, 0.9461, 0.808], ["N", 0.51, 0.4998, 0.5474], ["O", 0.5137, 0.1418, 0.6279], ["N", 0.868, 0.4741, 0.6452], ["Al", 0.4162, 0.3279, 0.8235], ["Er", 0.3289, 0.8113, 0.7468], ["O", 0.3735, 0.1628, 0.8201], ["O", 0.6328, 0.8288, 0.8253], ["O", 0.1139, 0.4601, 0.6865], ["O", 0.2991, 0.7565, 0.4655], ["Er", 0.9806, 0.0552, 0.9447], ["N", 0.8626, 0.4246, 0.9808], ["O", 0.9842, 0.9581, 0.6505], ["O", 0.7685, 0.0442, 0.6213], ["N", 0.1076, 0.456, 0.5953], ["O", 0.2127, 0.6669, 0.775], ["Er", 0.8708, 0.7324, 0.5138], ["O", 0.5028, 0.9441, 0.5672], ["Al", 0.7107, 0.2036, 0.7123], ["N", 0.7958, 0.3425, 0.8149], ["O", 0.9711, 0.7175, 0.7828], ["N", 0.6399, 0.623, 0.9765], ["O", 0.069, 0.7548, 0.515], ["N", 0.2988, 0.3026, 0.6586], ["N", 0.04, 0.6666, 0.8765], ["Al", 0.9038, 0.6763, 0.9108], ["Al", 0.541, 0.3548, 0.5739], ["Al", 0.4215, 0.7973, 0.9087], ["Er", 0.6609, 0.4127, 0.8629], ["O", 0.7801, 0.7525, 0.6525], ["O", 0.9007, 0.9051, 0.9899], ["O", 0.7958, 0.8001, 0.4588], ["Al", 0.9678, 0.3866, 0.6828], ["Al", 0.2628, 0.209, 0.7023], ["Al", 0.2148, 0.4361, 0.6431], ["N", 0.7574, 0.8461, 0.5616], ["O", 0.1934, 0.2085, 0.7526], ["Al", 0.3205, 0.573, 0.8022], ["O", 0.7021, 0.5487, 0.6966], ["O", 0.0513, 0.4575, 0.8081], ["O", 0.243, 0.9537, 0.7794], ["O", 0.987, 0.4003, 0.8811], ["O", 0.6405, 0.304, 0.7461], ["O", 0.4231, 0.9404, 0.6645], ["O", 0.7666, 0.0612, 0.9542], ["O", 0.6261, 0.6402, 0.4341], ["N", 0.2575, 0.551, 0.9373], ["O", 0.7132, 0.2739, 0.6633], ["Al", 0.0472, 0.8434, 0.6855], ["Al", 0.2035, 0.5955, 0.582], ["O", 0.1367, 0.9735, 0.8638], ["O", 0.0187, 0.2051, 0.6089], ["Al", 0.2507, 0.955, 0.9012], ["O", 0.9055, 0.0425, 0.8848], ["Er", 0.796, 0.9323, 0.6817], ["O", 0.5685, 0.2702, 0.8241], ["Er", 0.0578, 0.5639, 0.7472], ["Er", 0.3516, 0.4177, 0.5127], ["N", 0.3935, 0.2738, 0.5642], ["Er", 0.7306, 0.9453, 0.875], ["O", 0.5896, 0.6997, 0.5961], ["O", 0.1689, 0.7463, 0.5932], ["N", 0.6073, 0.0876, 0.8875], ["Al", 0.8444, 0.9813, 0.5769], ["Al", 0.0093, 0.0522, 0.845], ["O", 0.565, 0.2062, 0.9687], ["Al", 0.7034, 0.4362, 0.6561], ["O", 0.7361, 0.5729, 0.5072], ["N", 0.1913, 0.0245, 0.9491], ["O", 0.3608, 0.4285, 0.7879], ["O", 0.5183, 0.7516, 0.5132], ["O", 0.9745, 0.9296, 0.7262], ["N", 0.7633, 0.3032, 0.4832], ["O", 0.4412, 0.4046, 0.8716], ["O", 0.39, 0.3732, 0.9806], ["Al", 0.2989, 0.1045, 0.7755], ["O", 0.9764, 0.6993, 0.695], ["Al", 0.8774, 0.3878, 0.9245], ["Al", 0.5753, 0.5899, 0.5048], ["Al", 0.7026, 0.2197, 0.7913], ["O", 0.5756, 0.4454, 0.6227], ["O", 0.1699, 0.0847, 0.6817], ["Al", 0.6626, 0.652, 0.9212], ["O", 0.952, 0.5188, 0.471], ["O", 0.241, 0.577, 0.5283], ["O", 0.9052, 0.4509, 0.7294], ["Al", 0.2575, 0.9693, 0.6554], ["Al", 0.5924, 0.8219, 0.5565], ["O", 0.5047, 0.9078, 0.7457], ["N", 0.1421, 0.6194, 0.4381], ["Al", 0.1472, 0.6775, 0.9247], ["O", 0.9868, 0.0011, 0.4758], ["Al", 0.5573, 0.6872, 0.8316], ["N", 0.5096, 0.6577, 0.8884], ["O", 0.4006, 0.9385, 0.883], ["O", 0.7552, 0.8655, 0.7493], ["O", 0.1437, 0.122, 0.4371], ["Al", 0.1342, 0.8482, 0.5545], ["O", 0.2064, 0.8434, 0.687], ["O", 0.9818, 0.2516, 0.9525], ["O", 0.7477, 0.301, 0.9121], ["O", 0.2664, 0.9095, 0.5284], ["O", 0.8103, 0.1495, 0.7512], ["Er", 0.0081, 0.1251, 0.751], ["Al", 0.7565, 0.722, 0.6], ["Al", 0.6312, 0.9137, 0.7792], ["O", 0.0069, 0.9514, 0.5604], ["O", 0.8727, 0.6331, 0.5787], ["Al", 0.6664, 0.1709, 0.9298], ["Al", 0.7897, 0.2532, 0.5372], ["Al", 0.3902, 0.8506, 0.4977], ["O", 0.3864, 0.1198, 0.7267], ["O", 0.3297, 0.5528, 0.6159], ["Al", 0.6706, 0.1706, 0.6226], ["N", 0.9012, 0.3774, 0.5499], ["O", 0.4762, 0.8033, 0.9596], ["Al", 0.8442, 0.6182, 0.6771], ["Al", 0.0351, 0.1193, 0.6516], ["O", 0.3047, 0.258, 0.4734], ["O", 0.7687, 0.7717, 0.909], ["O", 0.6484, 0.5645, 0.8168], ["O", 0.6439, 0.0634, 0.6969], ["O", 0.2527, 0.558, 0.8527], ["Al", 0.3573, 0.2134, 0.6164], ["Al", 0.0, 0.0728, 0.5229], ["O", 0.8511, 0.107, 0.5414], ["N", 0.2903, 0.0536, 0.6065], ["Al", 0.4478, 0.0004, 0.6121], ["O", 0.7932, 0.5449, 0.9076], ["O", 0.017, 0.1903, 0.819], ["O", 0.2546, 0.79, 0.9104], ["Al", 0.0497, 0.3032, 0.5687], ["O", 0.6703, 0.2552, 0.5749], ["Al", 0.5238, 0.1153, 0.8422], ["Al", 0.4944, 0.0191, 0.7061], ["Al", 0.9035, 0.8518, 0.7679], ["Er", 0.3017, 0.1125, 0.5307], ["Er", 0.1101, 0.7952, 0.8261], ["Al", 0.0868, 0.5175, 0.8575], ["Al", 0.9543, 0.3382, 0.8285], ["Al", 0.4892, 0.5684, 0.5992], ["O", 0.4292, 0.6917, 0.7986], ["O", 0.6195, 0.129, 0.4464], ["O", 0.6335, 0.0624, 0.8021], ["N", 0.0094, 0.7079, 0.9557], ["O", 0.109, 0.189, 0.5322], ["O", 0.974, 0.2234, 0.6901], ["Al", 0.933, 0.4914, 0.5929], ["O", 0.4416, 0.9838, 0.4727], ["Al", 0.3684, 0.5327, 0.8934]]}, "structure_after_r2scan": {"lattice_angstrom": [[10.99, 0.0, 0.0], [0.0, 10.99, 0.0], [0.0, 0.0, 32.407]], "sites_fractional": [["Si", 0.0238, 0.02, 0.4276], ["Si", 0.2402, 0.2181, 0.4271], ["Si", 0.0117, 0.5238, 0.4252], ["Si", 0.2369, 0.7134, 0.4179], ["Si", 0.5102, 0.0179, 0.4293], ["Si", 0.7208, 0.2216, 0.4362], ["Si", 0.5207, 0.5245, 0.4188], ["Si", 0.7299, 0.7287, 0.4206], ["Ge", 0.1181, 0.3657, 0.3883], ["Si", 0.3803, 0.1246, 0.383], ["Ge", 0.1221, 0.8704, 0.3848], ["Si", 0.3799, 0.622, 0.3763], ["Ge", 0.6267, 0.3631, 0.3865], ["Si", 0.8712, 0.1265, 0.3893], ["Ge", 0.6162, 0.8757, 0.3847], ["Si", 0.875, 0.6251, 0.3804], ["Si", 0.9941, 0.2455, 0.3418], ["Ge", 0.2512, 0.9985, 0.3402], ["Si", 0.9985, 0.7499, 0.3389], ["Ge", 0.2439, 0.4913, 0.3397], ["Si", 0.4998, 0.2495, 0.3397], ["Ge", 0.7512, 0.0019, 0.3417], ["Si", 0.5005, 0.7535, 0.3377], ["Ge", 0.7495, 0.4945, 0.3397], ["Si", 0.1236, 0.1264, 0.2967], ["Si", 0.3764, 0.3736, 0.2967], ["Si", 0.1236, 0.6264, 0.2967], ["Si", 0.3764, 0.8736, 0.2967], ["Si", 0.6236, 0.1264, 0.2967], ["Si", 0.8764, 0.3736, 0.2967], ["Si", 0.6236, 0.6264, 0.2967], ["Si", 0.8764, 0.8736, 0.2967], ["Si", 0.9986, 0.0014, 0.2553], ["Si", 0.2514, 0.2486, 0.2553], ["Si", 0.9986, 0.5014, 0.2553], ["Si", 0.2514, 0.7486, 0.2553], ["Si", 0.4986, 0.0014, 0.2553], ["Si", 0.7514, 0.2486, 0.2553], ["Si", 0.4986, 0.5014, 0.2553], ["Si", 0.7514, 0.7486, 0.2553], ["Ge", 0.1236, 0.3736, 0.2129], ["Si", 0.3764, 0.1264, 0.2129], ["Ge", 0.1236, 0.8736, 0.2129], ["Si", 0.3764, 0.6264, 0.2129], ["Ge", 0.6236, 0.3736, 0.2129], ["Si", 0.8764, 0.1264, 0.2129], ["Ge", 0.6236, 0.8736, 0.2129], ["Si", 0.8764, 0.6264, 0.2129], ["Si", 0.9986, 0.2486, 0.1696], ["Ge", 0.2514, 0.0014, 0.1696], ["Si", 0.9986, 0.7486, 0.1696], ["Ge", 0.2514, 0.5014, 0.1696], ["Si", 0.4986, 0.2486, 0.1696], ["Ge", 0.7514, 0.0014, 0.1696], ["Si", 0.4986, 0.7486, 0.1696], ["Ge", 0.7514, 0.5014, 0.1696], ["Si", 0.1236, 0.1264, 0.1272], ["Si", 0.3764, 0.3736, 0.1272], ["Si", 0.1236, 0.6264, 0.1272], ["Si", 0.3764, 0.8736, 0.1272], ["Si", 0.6236, 0.1264, 0.1272], ["Si", 0.8764, 0.3736, 0.1272], ["Si", 0.6236, 0.6264, 0.1272], ["Si", 0.8764, 0.8736, 0.1272], ["Si", 0.0042, 0.0021, 0.085], ["Si", 0.2446, 0.2515, 0.0823], ["Si", 0.0018, 0.5038, 0.084], ["Si", 0.2576, 0.7446, 0.0835], ["Si", 0.4963, 0.0008, 0.0834], ["Si", 0.7475, 0.2522, 0.0866], ["Si", 0.4978, 0.5005, 0.0855], ["Si", 0.7469, 0.7543, 0.0873], ["Ge", 0.1243, 0.3839, 0.0355], ["Si", 0.3761, 0.1298, 0.0395], ["Ge", 0.1254, 0.8649, 0.0409], ["Si", 0.3859, 0.6229, 0.0387], ["Ge", 0.6181, 0.3714, 0.0435], ["Si", 0.884, 0.1416, 0.0457], ["Ge", 0.6167, 0.865, 0.0407], ["Si", 0.8731, 0.6364, 0.0465], ["Si", 0.9537, 0.3031, 0.9982], ["Ge", 0.2451, 0.9999, 0.9957], ["Si", 0.9751, 0.7631, 0.9993], ["Ge", 0.2831, 0.4868, 0.989], ["Si", 0.4851, 0.266, 0.997], ["Ge", 0.7705, 0.9923, 0.0091], ["Si", 0.5319, 0.7161, 0.9937], ["Ge", 0.7442, 0.5128, 0.0058], ["O", 0.4714, 0.4913, 0.466], ["Al", 0.1727, 0.645, 0.4901], ["Al", 0.8351, 0.4246, 0.4995], ["Er", 0.713, 0.4382, 0.761], ["O", 0.9005, 0.9373, 0.8144], ["N", 0.5071, 0.4715, 0.5463], ["O", 0.5063, 0.115, 0.6255], ["N", 0.859, 0.45, 0.6455], ["Al", 0.4152, 0.2897, 0.8251], ["Er", 0.3317, 0.7702, 0.7429], ["O", 0.3675, 0.1271, 0.8208], ["O", 0.636, 0.7955, 0.8216], ["O", 0.1077, 0.4454, 0.6873], ["O", 0.296, 0.7383, 0.4662], ["Er", 0.9759, 0.0455, 0.9489], ["N", 0.8576, 0.4125, 0.9794], ["O", 0.9672, 0.9386, 0.6581], ["O", 0.7587, 0.0122, 0.6201], ["N", 0.102, 0.4281, 0.5965], ["O", 0.2188, 0.6257, 0.7699], ["Er", 0.8674, 0.7038, 0.5137], ["O", 0.4972, 0.915, 0.5646], ["Al", 0.6903, 0.1703, 0.7118], ["N", 0.7874, 0.3095, 0.8115], ["O", 0.9926, 0.7125, 0.7875], ["N", 0.6378, 0.6151, 0.9737], ["O", 0.0639, 0.7305, 0.5149], ["N", 0.2899, 0.2726, 0.6593], ["N", 0.0415, 0.6414, 0.8758], ["Al", 0.9048, 0.6548, 0.9096], ["Al", 0.5345, 0.326, 0.5731], ["Al", 0.4245, 0.7858, 0.9042], ["Er", 0.658, 0.3809, 0.861], ["O", 0.7705, 0.7184, 0.6528], ["O", 0.8975, 0.8918, 0.9893], ["O", 0.7901, 0.7819, 0.4615], ["Al", 0.9628, 0.3706, 0.6835], ["Al", 0.2571, 0.1726, 0.7026], ["Al", 0.2093, 0.4097, 0.6445], ["N", 0.7537, 0.8157, 0.5612], ["O", 0.187, 0.161, 0.7528], ["Al", 0.3229, 0.534, 0.7989], ["O", 0.6851, 0.5155, 0.6967], ["O", 0.0398, 0.4353, 0.8064], ["O", 0.261, 0.904, 0.7807], ["O", 0.9808, 0.3768, 0.8795], ["O", 0.6212, 0.2687, 0.7466], ["O", 0.4153, 0.9082, 0.6603], ["O", 0.77, 0.0596, 0.9589], ["O", 0.6231, 0.6264, 0.434], ["N", 0.2604, 0.5411, 0.9356], ["O", 0.7036, 0.2438, 0.6633], ["Al", 0.0419, 0.8303, 0.693], ["Al", 0.1981, 0.5676, 0.5818], ["O", 0.1339, 0.9442, 0.8552], ["O", 0.0045, 0.1767, 0.6101], ["Al", 0.2439, 0.9414, 0.8953], ["O", 0.9139, 0.0182, 0.8901], ["Er", 0.7833, 0.8964, 0.6804], ["O", 0.5648, 0.2317, 0.8287], ["Er", 0.0465, 0.5534, 0.7489], ["Er", 0.3495, 0.3958, 0.5117], ["N", 0.3846, 0.2504, 0.5632], ["Er", 0.7517, 0.914, 0.8671], ["O", 0.5855, 0.67, 0.5949], ["O", 0.1697, 0.7212, 0.5913], ["N", 0.6216, 0.0429, 0.8861], ["Al", 0.836, 0.954, 0.5754], ["Al", 0.999, 0.0258, 0.8457], ["O", 0.5541, 0.1964, 0.9609], ["Al", 0.6948, 0.4068, 0.6557], ["O", 0.7317, 0.5501, 0.507], ["N", 0.189, 0.0064, 0.9443], ["O", 0.3613, 0.3872, 0.7879], ["O", 0.5126, 0.7259, 0.5126], ["O", 0.9938, 0.9182, 0.7364], ["N", 0.7612, 0.2821, 0.4825], ["O", 0.4391, 0.385, 0.8704], ["O", 0.3912, 0.3664, 0.9783], ["Al", 0.2966, 0.0619, 0.7759], ["O", 0.9587, 0.6892, 0.7006], ["Al", 0.8718, 0.3655, 0.9239], ["Al", 0.5709, 0.566, 0.5043], ["Al", 0.6852, 0.183, 0.7919], ["O", 0.5683, 0.4152, 0.6217], ["O", 0.1653, 0.0558, 0.6781], ["Al", 0.6624, 0.6334, 0.9179], ["O", 0.9473, 0.5029, 0.471], ["O", 0.2334, 0.5475, 0.5276], ["O", 0.8915, 0.4508, 0.7271], ["Al", 0.2497, 0.939, 0.6523], ["Al", 0.5891, 0.7931, 0.5558], ["O", 0.508, 0.8611, 0.74], ["N", 0.1367, 0.608, 0.4371], ["Al", 0.1475, 0.6625, 0.923], ["O", 0.9875, 0.9844, 0.4745], ["Al", 0.5575, 0.6572, 0.8287], ["N", 0.5078, 0.6418, 0.8854], ["O", 0.3993, 0.9311, 0.8762], ["O", 0.761, 0.8373, 0.7473], ["O", 0.1389, 0.1125, 0.4357], ["Al", 0.1302, 0.8249, 0.5536], ["O", 0.1999, 0.8175, 0.6866], ["O", 0.9812, 0.2421, 0.9522], ["O", 0.7471, 0.2744, 0.9088], ["O", 0.2601, 0.8914, 0.5273], ["O", 0.7941, 0.1187, 0.7491], ["Er", 0.9906, 0.1119, 0.7533], ["Al", 0.7534, 0.6911, 0.5999], ["Al", 0.6296, 0.8806, 0.7757], ["O", 0.0009, 0.9261, 0.5607], ["O", 0.8721, 0.6071, 0.5779], ["Al", 0.6664, 0.142, 0.9273], ["Al", 0.7849, 0.2285, 0.5363], ["Al", 0.3886, 0.8334, 0.498], ["O", 0.3803, 0.0777, 0.7256], ["O", 0.3256, 0.5245, 0.6153], ["Al", 0.6639, 0.1413, 0.6218], ["N", 0.897, 0.3523, 0.55], ["O", 0.4683, 0.7923, 0.9561], ["Al", 0.8333, 0.588, 0.6818], ["Al", 0.0242, 0.098, 0.6543], ["O", 0.2995, 0.2399, 0.4734], ["O", 0.7712, 0.7495, 0.9042], ["O", 0.6447, 0.5304, 0.8147], ["O", 0.6337, 0.0288, 0.6937], ["O", 0.2494, 0.5385, 0.8492], ["Al", 0.3494, 0.1871, 0.6156], ["Al", 0.9944, 0.0479, 0.5229], ["O", 0.8442, 0.0805, 0.5403], ["N", 0.2844, 0.0284, 0.6038], ["Al", 0.4407, 0.9742, 0.609], ["O", 0.789, 0.5225, 0.9055], ["O", 0.0094, 0.1656, 0.8197], ["O", 0.2551, 0.7745, 0.901], ["Al", 0.0419, 0.2758, 0.5705], ["O", 0.665, 0.2276, 0.5742], ["Al", 0.5081, 0.0567, 0.8467], ["Al", 0.4866, 0.9788, 0.7034], ["Al", 0.9045, 0.8363, 0.7724], ["Er", 0.2911, 0.0935, 0.5302], ["Er", 0.1438, 0.7555, 0.8281], ["Al", 0.081, 0.4922, 0.8563], ["Al", 0.9443, 0.3134, 0.8282], ["Al", 0.4847, 0.5396, 0.5981], ["O", 0.429, 0.6561, 0.7957], ["O", 0.6158, 0.1148, 0.4445], ["O", 0.6123, 0.0267, 0.7992], ["N", 0.0101, 0.6974, 0.9539], ["O", 0.1027, 0.164, 0.5336], ["O", 0.9753, 0.2093, 0.693], ["Al", 0.9278, 0.4656, 0.5934], ["O", 0.4393, 0.9646, 0.471], ["Al", 0.3684, 0.516, 0.8916]]}, "definitions": "The barrier for holes is the channel's valence edge less the insulator's, and that for electrons is the insulator's conduction edge less the channel's. By our own rule, the glass's valence edge passes over one filled level for every 20 anions, which in oxides usually puts it 0.2 to 0.7 eV under the highest, and with nitrogen can put it further. Its conduction edge passes over up to as many empty levels that are spread over fewer than ten atoms.", "notes_on_the_results": {"why_null": "On silicon, melts by this potential put the conduction edges of Al₂O₃, AlN and ZrO₂ 0.9 to 1.7 eV below those from internal photoemission. Si₃Ge wasn't compared, but its faces are mostly silicon, so its barriers are left null too where the cations are mostly Al or mostly Zr."}, "run_times": ["r²SCAN and HSE06 on the channel's crystal in our DFT code (8 atoms): 120 s on 16 vCPUs (Intel Xeon).", "melt, quench and vibrations of the glass with PET-MAD, 6 runs (118 atoms): 1,490 to 2,742 s each on 4 vCPUs (AMD EPYC, Intel Xeon).", "r²SCAN relaxation of the glass in our DFT code, 6 runs (118 atoms): 100 to 1,030 s each on 16 vCPUs (AMD EPYC, Intel Xeon).", "levels of the glass in our DFT code, once with HSE06 and twice with dielectric-dependent PBE0, 6 runs (118 atoms): 161 to 964 s each on 16 vCPUs (AMD EPYC, Intel Xeon).", "melt and quench of the insulator on the channel with PET-MAD, 10 runs (242 atoms): 845 to 1,918 s each on 16 vCPUs (AMD EPYC, Intel Xeon).", "r²SCAN relaxation of the stack in our DFT code, 10 runs (242 atoms): 141 to 527 s each on 16 vCPUs (AMD EPYC, Intel Xeon)."]}